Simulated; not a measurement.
{"series": "MoH(Cp)* (Cp is cyclopentadienyl, C5H5), on the clean faces of conductors", "what_changes": "the face", "about": "These values are gathered from the members' own records, and the series may have further members that aren't given here. A pair of members is compared in the methods that have both. The methods disagree on it if two put it in opposite orders, each by more than any stated margin, and it's otherwise too close to tell if one is within that margin. Signs are counted likewise. A percentage is null where the mean size is within the margin. Agreement between methods doesn't show that they're right.", "quantities": [{"quantity": "the energy of Mo(solid) + 5 CH4(g) → MoH(Cp)* + 7 H2(g), in eV", "methods_and_checks": ["Plane-wave PAW DFT. rev-vdW-DF2 made the structures and vibrations, from starts that learned potentials proposed, and r²SCAN+rVV10, optB88-vdW and RPBE are single points on those structures. optB88-vdW is close kin to rev-vdW-DF2, so their agreement shows little, and RPBE has no dispersion, so it binds large fragments too weakly. A star marks what is adsorbed. Each fragment is alone in its cell on a clean face, where a film that grows is crowded and rough. Energies are electronic, with no zero-point energy unless they say so. Against 9 binding energies of H, O and small molecules on Ru, Rh and Ir, derived from measurements, the mean absolute error was 0.33 eV (29% of the mean size) in rev-vdW-DF2, 0.49 (43%) in r²SCAN+rVV10, 0.33 (29%) in optB88-vdW and 0.29 (25%) in RPBE. In rev-vdW-DF2, all of them were too strong. RPBE's error is mostly that of NH₃ and two alkanes, which it binds too weakly or not at all. In rev-vdW-DF2, 7 differences between them of over 0.2 eV (0.61 on average) were 25% off, and 100% had the right sign. So rev-vdW-DF2 missed our pass mark (0.2 eV and 25%, with differences under 50% off and 85% right in sign). Trends between faces are barely tested. No measured case had a halogen, a precursor or a large ligand, or was on Mo or a compound. In all 26 whole reactions that were checked against tabulated enthalpies (of metal halides, carbonyls and RuO₄), all four methods put the way from the gaseous precursor to the film too far uphill, by a mean 1.6 to 1.9 eV a molecule (47% to 57% of the mean size). Their spread doesn't show this error, and how it's shared among the steps is unknown."], "members": [{"member": "Mo(110)", "note": "It has a ring that lies on the slab, and holds its Mo by only one carbon, so it's well on the way to splitting.", "rev-vdW-DF2": 3.9, "r²SCAN+rVV10": 4.41, "optB88-vdW": 3.98, "RPBE": 5.8}, {"member": "Mo(111)", "rev-vdW-DF2": 2.89, "r²SCAN+rVV10": 3.27, "optB88-vdW": 2.95, "RPBE": 4.35}, {"member": "Mo(321)", "rev-vdW-DF2": 3.08, "r²SCAN+rVV10": 3.45, "optB88-vdW": 3.33, "RPBE": 5.23}, {"member": "Mo₃Si(110)", "rev-vdW-DF2": 4.01, "r²SCAN+rVV10": 4.6, "optB88-vdW": 4.05, "RPBE": 5.38}, {"member": "Mo₅Si₃(110)", "rev-vdW-DF2": 3.76, "r²SCAN+rVV10": 4.28, "optB88-vdW": 3.79, "RPBE": 5.13}, {"member": "hexagonal MoSi₂(10-11)", "rev-vdW-DF2": 3.81, "r²SCAN+rVV10": 4.28, "optB88-vdW": 3.86, "RPBE": 5.15}, {"member": "tetragonal MoSi₂(110)", "rev-vdW-DF2": 3.96, "r²SCAN+rVV10": 4.5, "optB88-vdW": 3.96, "RPBE": 5.47}, {"member": "tetragonal MoSi₂(112)", "rev-vdW-DF2": 3.65, "r²SCAN+rVV10": 4.11, "optB88-vdW": 3.76, "RPBE": 5.0}, {"member": "β-Mo₂N(001)", "rev-vdW-DF2": 4.29, "r²SCAN+rVV10": 4.8, "optB88-vdW": 4.3, "RPBE": 6.0}], "agreement": {"margin": 0.05, "all methods but RPBE": {"on_each_member's_sign": {"agree": 9, "disagree": 0}, "on_each_pair's_order": {"agree": 32, "disagree": 0, "too_close_to_tell": 4}}, "all methods": {"on_each_member's_sign": {"agree": 9, "disagree": 0}, "on_each_pair's_order": {"agree": 28, "disagree": 6, "too_close_to_tell": 2}}, "r²SCAN+rVV10 against rev-vdW-DF2": {"on_each_member's_sign": {"agree": 9, "disagree": 0}, "on_each_pair's_order": {"agree": 34, "disagree": 0, "too_close_to_tell": 2}, "mean_difference": 0.483, "mean_absolute_difference_as_percent_of_the_mean_size": 13.0, "mean_absolute_difference_in_changes_between_members_as_percent_of_their_mean_size": 16.6}, "optB88-vdW against rev-vdW-DF2": {"on_each_member's_sign": {"agree": 9, "disagree": 0}, "on_each_pair's_order": {"agree": 32, "disagree": 0, "too_close_to_tell": 4}, "mean_difference": 0.07, "mean_absolute_difference_as_percent_of_the_mean_size": 1.9, "mean_absolute_difference_in_changes_between_members_as_percent_of_their_mean_size": 15.5}, "RPBE against rev-vdW-DF2": {"on_each_member's_sign": {"agree": 9, "disagree": 0}, "on_each_pair's_order": {"agree": 29, "disagree": 5, "too_close_to_tell": 2}, "mean_difference": 1.57, "mean_absolute_difference_as_percent_of_the_mean_size": 42.5, "mean_absolute_difference_in_changes_between_members_as_percent_of_their_mean_size": 62.4}}}]}